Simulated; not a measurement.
{"step": "BBB* → B2* + B*", "face": "Al₃Sc(111)", "about": "Part of a survey of atoms and small clusters of C, B, Si and P, some with N or O, which a precursor or co-reactant might leave in the thermal atomic layer deposition of Al3Sc on itself. The slab was cut from the crystal at rev-vdW-DF2's lattice (a = 4.094 Å), and is 7.3 Å thick, with its lowest 50% of atoms held and Al and Sc outermost. In rev-vdW-DF2 it had the lowest surface energy of 9 endings of 5 low-index faces that aren't polar, each in its smallest cell, at chemical potentials midway between those of the film's equilibria with its two neighbouring solids. In rev-vdW-DF2's tests of this slab with Cl, CO and an adatom, a finer k-mesh than the energies' moved an energy of adsorption by up to 0.03 eV (2.3%), a wider cell (where the site was the same) by 0.04 eV (2.8%), and more held layers by 0.11 eV (7.6%), where the percentages are of those energies' mean size.", "method": "Plane-wave PAW DFT in our DFT code. rev-vdW-DF2 made the structures and vibrations, from starts that learned potentials proposed, and r²SCAN+rVV10, optB88-vdW and RPBE are single points on those structures. optB88-vdW is close kin to rev-vdW-DF2, so their agreement shows little, and RPBE has no dispersion, so it binds large fragments too weakly. A star marks what is adsorbed. Each fragment is alone in its cell on a clean face, where a film that grows is crowded and rough. Energies are electronic, with no zero-point energy unless they say so. The slab is Al48Sc16, with its lowest 32 atoms held, in a cell of 1.16 nm² by 22.5 Å, with a dipole correction. Its k-mesh is 2×2 shifted for structures and 3×3 shifted for energies, which are extrapolated from a Gaussian smearing of 0.2 eV. Each energy had a search for lower electronic states. rev-vdW-DF2's also tested for a magnet, and the other methods have spin only where it found one. Wavenumbers are with the slab held still, so by the reduced mass the stretch of a bond to one of its atoms is too low, by up to about half where that atom is much the lighter. Reactants and products are each at their lowest found, and apart, from runs that aren't among those timed here. Atoms count as bonded within 1.22 times the sum of their covalent radii plus 0.1 Å, and hollows of different stacking aren't told apart.", "search": "The learned potential PET-MAD began 18 scans and 40 guesses with the bonds half made, and refined the lowest, which it also tried at 24 other places. Another learned potential climbed from 32 copies of the lowest tops. DFT tried 1 of the lowest paths, and a lower one may exist. Moves between sites and conformers are taken to be faster than the step. One calculator jumped between all these structures, which is the likely cause of any warning on its trajectory's energy.", "known_errors": ["Against 15 barriers of small molecules on Ru, Rh, Ir and NiAl, derived from measurements (three are those of functionals that match molecular beams, one of them RPBE), the mean absolute error was 0.41 eV (46% of the mean size) in rev-vdW-DF2, 0.50 (55%) in r²SCAN+rVV10, 0.35 (39%) in optB88-vdW and 0.16 (18%) in RPBE. On average rev-vdW-DF2 put the 7 from the gas 0.56 eV (77%) too low, the 5 splittings on the surface 0.29 eV (31%) too low and the 3 recombinations 0.28 eV (22%) too high. In rev-vdW-DF2, 29 differences between them of over 0.2 eV (0.87 on average) were 58% off, and 86% had the right sign. So rev-vdW-DF2 missed our pass mark (0.2 eV and 25%, with differences under 50% off and 85% right in sign). RPBE met it. Trends between faces are barely tested. No measured case had a halogen, a precursor or a large ligand, or was on Mo or a silicide.", "No measured case had B, Si, P, a bare cluster or a C–C scission, and the error in an energy of formation grows with each atom.", "A random 162 steps were searched again on PET-MAD alone, about three times as hard and from another seed. In rev-vdW-DF2 its top was over 0.1 eV lower (about 14% of a typical barrier) in 24, and that much higher in 11. Only 10 of the lower ones were converged saddles that lead to the products, and those were at most 0.5 eV lower.", "As a test of the program alone, VASP made r²SCAN+rVV10 single points on the same structures for 1099 steps of smaller fragments without spin. Its barriers differed from our DFT code's by a mean 0.004 eV (0.6% of their mean size), and by at most 0.03."], "outcome": "The top is a saddle that was converged on DFT's forces, with a negative curvature along its mode. DFT relaxations from its two sides gave the structures before and after it. Those could stop at 0.05 eV/Å, so either may be a shelf and no true minimum.", "top_above_the_reactants_eV": {"rev-vdW-DF2": 0.88, "r²SCAN+rVV10": 1.01, "optB88-vdW": 0.9, "RPBE": 0.91, "range": "0.13 eV, 14% of their mean size (0.13 eV without RPBE)"}, "reaction_energy_eV": {"rev-vdW-DF2": -0.89, "r²SCAN+rVV10": -0.78, "optB88-vdW": -0.81, "RPBE": -0.75, "range": "0.14 eV, 17% of their mean size (0.11 eV without RPBE)", "signs": "agree"}, "rates": {"about": "By transition-state theory, at kT/h over the highest in free energy of the top and the two sides, with no tunnelling, diffusion or count of equivalent paths. Where two fragments meet, a constant is per site, and is to be multiplied by both coverages. The adsorbate's atoms vibrate harmonically on a rigid slab, with imaginary modes and those under 50 cm⁻¹ raised to that, which understates the entropy of what is loosely bound.", "°C": [200, 300, 400], "forward": {"rev-vdW-DF2_zero_point_change_to_the_top_eV": -0.05, "rev-vdW-DF2_prefactor_over_the_top_at_300_°C_per_s": "8.6e+12", "log10_rate_constant_per_s": {"rev-vdW-DF2": [4.1, 5.7, 6.8], "r²SCAN+rVV10": [2.6, 4.5, 5.8], "optB88-vdW": [3.8, 5.4, 6.6], "RPBE": [3.7, 5.4, 6.5], "range": [1.5, 1.2, 1.0], "range_without_RPBE": [1.5, 1.2, 1.0]}}, "backward": {"rev-vdW-DF2_zero_point_change_to_the_top_eV": 0.0, "rev-vdW-DF2_prefactor_over_the_top_at_300_°C_per_s": "5.6e+12", "log10_rate_constant_per_s": {"rev-vdW-DF2": [-6.0, -2.7, -0.4], "r²SCAN+rVV10": [-6.3, -3.0, -0.6], "optB88-vdW": [-5.5, -2.3, 0.0], "RPBE": [-4.9, -1.8, 0.4], "range": [1.4, 1.2, 1.0], "range_without_RPBE": [0.8, 0.7, 0.6]}}}, "in_rev-vdW-DF2": {"apart": {"BBB*": "B to 2 Al and 1 Sc (×2); B to 3 Al and 1 Sc", "B*": "B to 5 Al and 3 Sc", "B2*": "B to 3 Al and 3 Sc; B to 5 Al and 3 Sc"}, "along_the_path": {"before": {"eV_against_the_top_on_the_structures_mesh": -0.21, "parting_B1–B2_Å": 1.75, "bonded": "B to 5 Al and 3 Sc; B to 2 Al and 1 Sc (×2)"}, "top": {"eV_against_the_top_on_the_structures_mesh": 0.0, "parting_B1–B2_Å": 2.35, "bonded": "B to 5 Al and 3 Sc; B to 2 Al and 1 Sc (×2)"}, "after": {"eV_against_the_top_on_the_structures_mesh": -0.19, "parting_B1–B2_Å": 3.09, "bonded": "B to 5 Al and 2 Sc; B to 2 Al and 1 Sc (×2)"}}, "at_the_top": {"bonds_to_the_slab_Å": {"B1–Al(s)": [2.16, 2.33, 2.37, 2.38, 2.41], "B1–Sc(s)": [2.66, 2.81, 2.87], "B2–Al(s)": [2.12, 2.27], "B2–Sc(s)": [2.36], "B3–Al(s)": [2.14, 2.16], "B3–Sc(s)": [2.34]}, "own_bonds_Å": {"B2–B3": 1.56}, "bader_charge_e": -4.53, "bader_charges_e": {"B1": -2.23, "B2": -1.08, "B3": -1.22}, "work_function_eV": {"clean": 4.43, "with_it": 4.68}, "d_band_centre_of_the_bonded_atoms_when_clean_eV": 1.94, "largest_move_of_a_slab_atom_Å": 1.35, "wavenumbers_cm-1": "144i 268 297 378 388 435 454 492 1095", "structure_Å": "B1 0.00 0.00 -0.67; B2 0.82 -0.95 1.31; B3 2.20 -1.68 1.32; Sc(s) -1.83 -1.06 -2.29; Al(s) 1.02 -1.02 -2.51; Al(s) -0.39 1.41 -2.53; Sc(s) 0.80 -2.72 -0.24; Sc(s) -1.87 2.03 -0.20; Al(s) 0.97 2.14 -0.15; Al(s) 2.33 -0.12 -0.17; Al(s) -1.25 -0.73 0.93; Al(s) 3.75 -2.76 0.32"}}, "doubts": ["Some of these results are doubtful; see the notes after them."], "notes_on_the_results": {"doubts": ["B* moves an atom of the slab by 1.28 Å, so it doesn't simply lie on the face as that was cut.", "B* has an atom of B sunk below the slab's outer ones, and lies 0.09 eV in rev-vdW-DF2 under its lowest pose without that. Sites under a face weren't sought, so another face's or fragment's may have been missed.", "B2* moves an atom of the slab by 1.56 Å, so it doesn't simply lie on the face as that was cut.", "B2* has an atom of B sunk below the slab's outer ones, and lies 0.73 eV in rev-vdW-DF2 under its lowest pose without that. Sites under a face weren't sought, so another face's or fragment's may have been missed.", "The top moves an atom of the slab by 1.35 Å, so it doesn't simply lie on the face as that was cut."]}, "run_times": ["a search for a fragment's poses with the learned potential PET-MAD (67 atoms): 244 s on 16 vCPUs (AMD EPYC).", "a search for a step's saddles with the learned potential PET-MAD (67 atoms): 725 s on 16 vCPUs (AMD EPYC).", "rev-vdW-DF2 search for a saddle and its ends in our DFT code, with the learned potential PET-MAD choosing the steps (67 atoms): 465 s on 16 vCPUs (Intel Xeon).", "rev-vdW-DF2 relaxation of a slab in our DFT code (64 atoms): 17 s on 16 vCPUs (AMD EPYC).", "rev-vdW-DF2 single point on a slab in our DFT code, with a search for lower electronic states, 3 runs (64 to 67 atoms): 12 to 237 s each on 16 vCPUs (AMD EPYC, Intel Xeon).", "r²SCAN+rVV10 single point on a slab in our DFT code, with a search for lower electronic states, 2 runs (64 to 67 atoms): 69 to 105 s each on 16 vCPUs (AMD EPYC, Intel Xeon).", "optB88-vdW single point on a slab in our DFT code, with a search for lower electronic states, 2 runs (64 to 67 atoms): 27 to 29 s each on 16 vCPUs (AMD EPYC).", "RPBE single point on a slab in our DFT code, with a search for lower electronic states, 2 runs (64 to 67 atoms): 25 to 34 s each on 16 vCPUs (AMD EPYC, Intel Xeon).", "searches for saddles and their ends with a learned potential, and not DFT (67 atoms): 16 s on one shared H100.", "rev-vdW-DF2 force constants of an adsorbate by finite differences in our DFT code (67 atoms): 182 s on 16 vCPUs (Intel Xeon)."]}